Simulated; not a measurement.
{"formula": "Tl2CrPaS4", "space_group": "P2/m", "property": "relaxed structure and formation energy", "method": {"name": "r²SCAN", "program": "dft", "known_error": "On compounds of Pa to Cm in our tests, with or without rVV10, it missed over 50 measured formation enthalpies by 0.07 to 0.08 eV per atom and 147 volumes by 2.2% on average. Its competing phases and elements may have used any of our builds. Put on one zero, their energies agreed within 0.13 meV per atom in nine of ten, but about one magnetic run in fifty ended in another state."}, "notes": ["The values with spin–orbit coupling rest on a further run, with no atom moved and the spins started along c. All the others leave it out. With Pa to Cm we haven't tested the coupling's effect on the formation energy against measurement, and it can differ much between functionals and between programs.", "The hull is built from a list of measured and predicted phases of these elements, in the same method. Most of those were relaxed by a learned potential and then loosely by DFT, which in a few left the potential's cell as it was.", "In our tests the cohesive energies of 22 transition metals missed by 0.4 eV per atom on average, and a compound carries its elements' errors in proportion.", "In our tests the cohesive energies of Th to Cm missed by up to 1 eV per atom.", "Without spin–orbit coupling, which lowers free atoms of Tl, Pb, Bi and Po, the cohesive energy is too high.", "The states at the Fermi level are averaged over about 0.1 eV.", "A label such as Tl1 counts that element's sites, in the structure's order.", "Our list of phases has no other structure of this formula, so none was compared.", "Few compounds of Pa have been made, so a missing competing phase is likelier than usual.", "A partly filled 5f shell has several states in r²SCAN, and a calculation can end in one that is up to 0.1 eV per atom above the lowest, with another gap and another ranking of the magnetic orders.", "The moments on protactinium are the spins alone, without the orbital moment, which opposes the spin and is usually as large or larger. The real moments on protactinium, and their order, may be quite different, or they may vanish.", "Protactinium has no stable isotope, so this crystal is radioactive.", "Without a U, r²SCAN can turn an insulating sulfide or selenide with moments into a metal, as r²SCAN did GaV₄S₈ in our tests, though most such metals had no gap in HSE06 either.", "r²SCAN can give a metal moments that are too large, or that the real one lacks, and can choose the wrong order."], "caution": "Some of these results are doubtful; see the notes after them.", "structure": {"cell": {"a": 6.595, "b": 3.842, "c": 8.83, "beta": 118.84}, "sites": [["Tl", "1a", 0, 0, 0], ["Tl", "1e", 0.5, 0.5, 0], ["Cr", "1c", 0, 0, 0.5], ["Pa", "1h", 0.5, 0.5, 0.5], ["S", "2m", 0.4705, 0, 0.7035], ["S", "2n", 0.0318, 0.5, 0.3235]], "relaxed_in": "r²SCAN", "before_relaxation": {"source": "a calculated one from the Alexandria database", "space_group": "P2/m", "cell": {"a": 6.213, "b": 3.819, "c": 8.281, "beta": 93.09}, "sites": [["Tl", "1a", 0, 0, 0], ["Tl", "1e", 0.5, 0.5, 0], ["Cr", "1c", 0, 0, 0.5], ["Pa", "1h", 0.5, 0.5, 0.5], ["S", "2m", 0.3292, 0, 0.6813], ["S", "2n", 0.1297, 0.5, 0.3307]]}}, "values": {"formation_energy_eV_per_atom": -1.097, "energy_above_hull_meV_per_atom": 65, "cohesive_energy_eV_per_atom": 4.33, "band_gap_eV": 0.0, "states_at_fermi_level_per_eV_per_atom": 0.27, "unenhanced_sommerfeld_coefficient_mJ_per_K2_per_mol_of_atoms": 0.63, "density_g_per_cm3": 6.95, "volume_Å3_per_atom": 24.5, "magnetic_order": "ferromagnetic", "kind_of_order_is_decided_in_this_method": false, "net_moment_μB_per_formula_unit": 4.99, "formation_energy_with_spin_orbit_eV_per_atom": -1.069, "band_gap_with_spin_orbit_eV": 0.0, "states_at_fermi_level_with_spin_orbit_per_eV_per_atom": 0.32, "dimensions_of_bonding": 3, "is_polar": false, "nearest_neighbours_Å": {"Cr–S": 2.55, "Pa–S": 2.7, "Tl–S": 3.18}, "neighbours": {"Tl1": "6 S (2 at 3.20 and 4 at 3.36 Å)", "Tl2": "6 S (4 at 3.18 and 2 at 3.29 Å)", "Cr": "6 S (4 at 2.55 and 2 at 2.73 Å) [CrS₆ octahedron, angles 82 to 98°]", "Pa": "6 S (4 at 2.70 and 2 at 2.71 Å), 4 Cr at 3.82 Å and 2 Pa at 3.84 Å [PaS₆ octahedron]", "S1": "2 Pa at 2.70 Å, 1 Cr at 2.73 Å and 3 Tl (2 at 3.18 and 1 at 3.20 Å)", "S2": "2 Cr at 2.55 Å, 1 Pa at 2.71 Å and 3 Tl (1 at 3.29 and 2 at 3.36 Å)"}, "shortest_distances_of_other_pairs_Å": {"Tl–Tl": 3.82, "Cr–Cr": 3.84}, "lowest_mixture_of_other_formulas": [{"formula": "TlCr3S5", "space_group": "C2/m", "share_of_atoms": 0.338, "formation_energy_eV_per_atom": -0.988, "structure_is_from": "the Materials Project"}, {"formula": "CrPa8S17", "space_group": "C2/m", "share_of_atoms": 0.325, "formation_energy_eV_per_atom": -1.862, "structure_is_by_analogy": true}, {"formula": "Tl4PaS4", "space_group": "C2/m", "share_of_atoms": 0.225, "formation_energy_eV_per_atom": -0.994, "structure_is_by_analogy": true}, {"formula": "Tl", "share_of_atoms": 0.113}], "energy_above_that_mixture_meV_per_atom": 65}, "notes_on_the_results": {"notes": ["DFT reaches this structure both by itself and after a learned potential has taken the relaxation's first steps. No distortion of lower symmetry was looked for, except any that an order of spins or orbitals brings, so the crystal may be unstable against one.", "The crystal's relaxation moved far from the starting structure.", "Through its 6 S, Tl1 shares edges with 6 Tl, 2 Cr and 4 Pa, and corners with 6 Cr. Through its 6 S, Tl2 shares edges with 6 Tl, 4 Cr and 2 Pa, and corners with 6 Pa. Through its 6 S, Cr shares edges with 6 Tl, 2 Cr and 4 Pa, and corners with 6 Tl. Through its 6 S, Pa shares edges with 6 Tl, 4 Cr and 2 Pa, and corners with 6 Tl.", "The formation energy is relative to hcp Tl, antiferromagnetic bcc Cr, tetragonal Pa and orthorhombic S₈.", "The magnetic order is undecided, since the lowest states are too close to rank with confidence.", "Its electrons could fill whole bands, but these overlap the next by at least 0.90 eV. r²SCAN puts the filled 5f levels of protactinium too high and the empty ones too low, which can close a gap, and then makes its magnetic order unreliable."]}, "run_times": {"relaxation_and_ground_state": ["The learned potential PET-OMat, first guess at the structure, which DFT may not use (8 atoms): 11 s on 4 vCPUs (AMD EPYC).", "r²SCAN single point, 9 runs (8 atoms, spin-polarised): from 14 s (48 k-points) to 37 s (180 k-points, light settings) on 4 vCPUs (Intel Xeon), summing to 3.8 min.", "r²SCAN single point, 15 runs (spin-polarised, light settings): from 8 s (8 atoms, 192 k-points) to 52 s (32 atoms, 48 k-points) on 16 vCPUs, summing to 5.2 min.", "r²SCAN relaxation, 9 runs (spin-polarised): from 9 s (8 atoms, 80 k-points, 5 steps) to 2.4 min (32 atoms, 140 k-points, 5 steps) on 16 vCPUs, summing to 8.8 min.", "r²SCAN single point with band energies, 2 runs (8 atoms, 560 k-points, spin-polarised): 16 s (bands at 324 k-points) and 20 s (bands at 20 k-points) on 16 vCPUs.", "r²SCAN single point with density of states (8 atoms, 96 k-points, 768-point k-mesh for the density of states, spin-polarised): 8 s on 16 vCPUs (AMD EPYC).", "r²SCAN+SOC single point with density of states (8 atoms, 96 k-points, 768-point k-mesh for the density of states): 66 s on 16 vCPUs (Intel Xeon).", "Together these used 4.5 vCPU-hours."]}}